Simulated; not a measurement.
{"series": "Ru(EtCp)(dmpd)* → Ru(CH3C(CH)CHC(CH2)CH3)(EtCp)* + H* (dmpd is 2,4-dimethylpentadienyl, C7H11) (EtCp is ethylcyclopentadienyl, C7H9) on Ru(10-15)", "what_changes": "the layer that covers the face", "about": "These values are gathered from the members' own records, and the series may have further members that aren't given here. A pair of members is compared in the methods that have both. The methods disagree on it if two put it in opposite orders, each by more than any stated margin, and it's otherwise too close to tell if one is within that margin. Signs are counted likewise. A percentage is null where the mean size is within the margin. Agreement between methods doesn't show that they're right.", "quantities": [{"quantity": "the top above the free molecule, in eV", "methods_and_checks": ["Plane-wave PAW DFT. rev-vdW-DF2 made the structures and vibrations, from starts that learned potentials proposed, and r²SCAN+rVV10, optB88-vdW and RPBE are single points on those structures. optB88-vdW is close kin to rev-vdW-DF2, so their agreement shows little. RPBE has no dispersion, so it binds large fragments too weakly, to the slab and to each other. A star marks what is adsorbed. Energies are electronic, with no zero-point energy unless they say so. PET-MAD ran with D3 dispersion. A covered cell keeps its whole layer, and no barrier to getting through that is counted. Against 15 barriers of small molecules on Ru, Rh, Ir and NiAl, derived from measurements (three are those of functionals that match molecular beams, one of them RPBE), the mean absolute error was 0.41 eV (46% of the mean size) in rev-vdW-DF2, 0.50 (55%) in r²SCAN+rVV10, 0.35 (39%) in optB88-vdW and 0.16 (18%) in RPBE. On average rev-vdW-DF2 put the 7 from the gas 0.56 eV (77%) too low, the 5 splittings on the surface 0.29 eV (31%) too low and the 3 recombinations 0.28 eV (22%) too high. In rev-vdW-DF2, 29 differences between them of over 0.2 eV (0.87 on average) were 58% off, and 86% had the right sign. So rev-vdW-DF2 missed our pass mark (0.2 eV and 25%, with differences under 50% off and 85% right in sign). RPBE met it. Trends between faces are barely tested. No measured case had a halogen, a precursor or a large ligand, or was on Mo or a silicide. That check is of clean faces. Among spectators only two values were checked, water's binding among O on Ru and CO's barrier to burning among O on Rh (with 0.44 of a layer, against the measured 0.5), and the mean absolute error was 0.18 eV (20% of the mean size) in rev-vdW-DF2, 0.33 (37%) in r²SCAN+rVV10, 0.18 (21%) in optB88-vdW and 0.27 (30%) in RPBE. These are too few for a pass."], "members": [{"member": "none", "rev-vdW-DF2": -3.8, "r²SCAN+rVV10": -4.34, "optB88-vdW": -3.79, "RPBE": -1.17}, {"member": "(EtCp)*, 2 in the cell, or 1.2 a nm² (EtCp is ethylcyclopentadienyl, C7H9)", "rev-vdW-DF2": -3.44, "r²SCAN+rVV10": -3.87, "optB88-vdW": -3.49, "RPBE": -0.38}, {"member": "dmpd*, 2 in the cell, or 1.2 a nm² (dmpd is 2,4-dimethylpentadienyl, C7H11)", "rev-vdW-DF2": -1.95, "r²SCAN+rVV10": -2.45, "optB88-vdW": -1.85, "RPBE": 2.08}, {"member": "CO*, 10 in the cell, or 5.9 a nm²", "note": "Its own record lists doubts.", "rev-vdW-DF2": -3.39, "r²SCAN+rVV10": -3.89, "optB88-vdW": -3.5, "RPBE": 0.26}, {"member": "NH*, 10 in the cell, or 5.9 a nm²", "note": "Its own record lists doubts. ", "rev-vdW-DF2": -1.86, "r²SCAN+rVV10": -2.18, "optB88-vdW": -1.96, "RPBE": 0.84}, {"member": "O*, 10 in the cell, or 5.9 a nm²", "note": "Its own record lists doubts. ", "rev-vdW-DF2": -2.62, "r²SCAN+rVV10": -2.93, "optB88-vdW": -2.81, "RPBE": 0.15}, {"member": "H*, 20 in the cell, or 11.8 a nm²", "rev-vdW-DF2": -2.64, "r²SCAN+rVV10": -3.17, "optB88-vdW": -2.38, "RPBE": 0.3}], "agreement": {"margin": 0.05, "all methods but RPBE": {"on_each_member's_sign": {"agree": 7, "disagree": 0}, "on_each_pair's_order": {"agree": 18, "disagree": 2, "too_close_to_tell": 1}}, "all methods": {"on_each_member's_sign": {"agree": 2, "disagree": 5}, "on_each_pair's_order": {"agree": 16, "disagree": 3, "too_close_to_tell": 2}}, "r²SCAN+rVV10 against rev-vdW-DF2": {"on_each_member's_sign": {"agree": 7, "disagree": 0}, "on_each_pair's_order": {"agree": 19, "disagree": 0, "too_close_to_tell": 2}, "mean_difference": -0.447, "mean_absolute_difference_as_percent_of_the_mean_size": 15.9, "mean_absolute_difference_in_changes_between_members_as_percent_of_their_mean_size": 12.3}, "optB88-vdW against rev-vdW-DF2": {"on_each_member's_sign": {"agree": 7, "disagree": 0}, "on_each_pair's_order": {"agree": 18, "disagree": 1, "too_close_to_tell": 2}, "mean_difference": -0.0114, "mean_absolute_difference_as_percent_of_the_mean_size": 4.2, "mean_absolute_difference_in_changes_between_members_as_percent_of_their_mean_size": 19.6}, "RPBE against rev-vdW-DF2": {"on_each_member's_sign": {"agree": 2, "disagree": 5}, "on_each_pair's_order": {"agree": 16, "disagree": 2, "too_close_to_tell": 3}, "mean_difference": 3.11, "mean_absolute_difference_as_percent_of_the_mean_size": 110.6, "mean_absolute_difference_in_changes_between_members_as_percent_of_their_mean_size": 66.8}}}]}